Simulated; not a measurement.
{"reaction": "TiCl3(O2CH) → TiCl3 + O2CH", "what": "Loss of O2CH from trichloro(formato)titanium as a radical, in the gas", "ligands": {"O2CH": "formato"}, "about": "Each species is calculated as one uncharged molecule in vacuum, in its lowest form found, whatever its form in a real solid, liquid or vapour. Molecules are chosen to fill series, and some have never been made.", "series": ["Loss of O2CH from MCl3(O2CH) as a radical, in the gas", "Loss of X from TiCl3X as a radical, in the gas"], "method": {"program": "The DFT code, in Gaussian basis sets, with all electrons and scalar relativity (X2C).", "structures": "Shapes, conformers and spins were searched with the learned potential OrbMol-v2. The lowest few of each spin were then relaxed in PBE0-D3(BJ), which also gave the harmonic vibrations. That used x2c-TZVPPall on C and H, and the energies' basis on other atoms.", "energies": "Single points on those structures, each with a search for lower electronic states, in x2c-TZVPPall (quadruple zeta from K on) with added diffuse functions, and with no counterpoise correction. Open shells are unrestricted, and so is a singlet where that lowers it. Each species has the spin that is lowest in ωB97M-V, which is the main method. ωB97M(2) is a double hybrid. Its second-order term can fail badly for a partly filled d shell, above all in the first row.", "CCSD(T)": "On restricted Hartree–Fock orbitals, in x2c-TZVPPall, plus MP2's change on going to x2c-QZVPPall with added diffuse functions. Hf to Hg instead have cc-pwCVTZ-PP and cc-pwCVQZ-PP, with core potentials. The valence is correlated, with any shells just under it, and the rest is frozen. It isn't extrapolated to a complete basis. Where CCSD(T)'s reference wasn't Hartree–Fock's lowest determinant, both runs of MP2 kept that reference, by maximum overlap. ", "thermal_terms": "An ideal gas at 1 bar, of rigid rotors with PBE0-D3(BJ)'s unscaled harmonic vibrations. The entropy of modes under about 100 cm⁻¹ is damped by Grimme's formula. Only one conformer counts, so entropies and free energies of floppy molecules are rough. All the methods share these terms, and the spin–orbit shift.", "charges_and_bond_orders": "Intrinsic charges and spin populations come from the DFT code's own form of intrinsic atomic orbitals, and bond orders are Wiberg–Mayer indices in similar orbitals.", "spin_orbit_coupling": "Only degenerate radicals' first-order lowering is counted, from their PBE0 orbitals, or for a free atom from the DFT code's built-in PBE atom."}, "check_against_measurements": "This reaction counts as unchecked, as the check had too few cases like it. On 30 measured transition metals' bond enthalpies (nearly all to F, Cl or methyl, and none of them to Zr or Hf), ωB97M-V is off by a mean of 18 kJ/mol (4.8%), and passes the marks that were set beforehand.", "check_of_the_search": "Of 139 random reactions that were searched again, with 2.5 times the effort and other random starts, 0 of 263 species and 2 of 32 saddles came out over 4 kJ/mol lower. The largest fall in a barrier was 41 kJ/mol (13%). The reaction enthalpies moved by a mean of 0.1 kJ/mol (0.04%). That leaves out 1 whose repeat hadn't ended.", "doubts": ["Some of these results are doubtful; see the notes after them."], "products_less_reactants": {"enthalpy_at_298_K_kJ_per_mol": {"ωB97M-V": 366.8, "PBE0-D3(BJ)": 360.2, "r²SCAN-D4": 377.5, "ωB97M(2)": 393.4, "CCSD(T)": 401.3}, "agreement": "The 5 values agree on its sign. They span 41 kJ/mol, or 11% of ωB97M-V's.", "its_parts_kJ_per_mol": {"ωB97M-V electronic energy": 385.4, "spin–orbit shift": 0.0, "PBE0-D3(BJ) zero-point energy": -21.1, "heating to 298 K": 2.5}, "PBE0-D3(BJ)_entropy_at_298_K_J_per_mol_K": 177, "ωB97M-V_Gibbs_energy_at_1_bar_kJ_per_mol": {"298 K": 314, "500 K": 278, "700 K": 242}, "D3(BJ)_dispersion's_part_of_PBE0's_value_kJ_per_mol": 11.3}, "the_broken_bond_in_PBE0-D3(BJ)": {"ligand": "O2CH", "binds": "by 2 of its 2 possible donor atoms", "distances_Å": {"Ti–O": [2.014, 2.129]}, "sum_of_those_bonds'_orders": 0.87, "ligand's_intrinsic_charge_e": -0.42, "ligand's_Bader_charge_e": -0.62, "electronic_energy_to_part_the_unrelaxed_fragments_kJ_per_mol": 435, "their_relaxation_afterwards_kJ_per_mol": {"the rest": -45, "the ligand": -10}}, "ceilings_on_the_rate": {"method": "A rough ceiling, as no path was searched: the equilibrium constant, times the rate at which the two products would rejoin if every collision of hard spheres 5 Å across did so, and at most kT/h. A barrier to rejoining, a change of spin or the need to line up makes the real rate lower, perhaps by powers of ten. It's the forward rate alone, in the high-pressure limit, so a small molecule at a reactor's pressure can be far slower, and a surface far faster. The rates aren't checked against measurements, and an error of 10 kJ/mol changes one 8-fold at 300 °C. The methods share their entropies, whose error can be tenfold too, and isn't in the spread.", "200 °C": {"log10_of_the_rate_per_s": {"ωB97M-V": -21.4, "PBE0-D3(BJ)": -20.7, "r²SCAN-D4": -22.6, "ωB97M(2)": -24.3, "CCSD(T)": -25.2}, "spread_across_methods_in_powers_of_ten": 4.5, "in_ωB97M-V": {"set_by": "the products' parting", "ΔH_kJ_per_mol": 366, "log10_of_the_prefactor_of_exp(−ΔH/RT)_per_s": 19.0}}, "300 °C": {"log10_of_the_rate_per_s": {"ωB97M-V": -14.3, "PBE0-D3(BJ)": -13.7, "r²SCAN-D4": -15.3, "ωB97M(2)": -16.8, "CCSD(T)": -17.5}, "spread_across_methods_in_powers_of_ten": 3.7, "in_ωB97M-V": {"set_by": "the products' parting", "ΔH_kJ_per_mol": 365, "log10_of_the_prefactor_of_exp(−ΔH/RT)_per_s": 18.9}}, "400 °C": {"log10_of_the_rate_per_s": {"ωB97M-V": -9.4, "PBE0-D3(BJ)": -8.9, "r²SCAN-D4": -10.2, "ωB97M(2)": -11.5, "CCSD(T)": -12.1}, "spread_across_methods_in_powers_of_ten": 3.2, "in_ωB97M-V": {"set_by": "the products' parting", "ΔH_kJ_per_mol": 364, "log10_of_the_prefactor_of_exp(−ΔH/RT)_per_s": 18.9}}}, "species": [{"species": "TiCl3(O2CH)", "name": "trichloro(formato)titanium", "formula": "CHCl3O2Ti", "spin": "singlet", "starts_relaxed": {"by the learned potential": 24, "by DFT, until clearly higher": 3}, "in_PBE0-D3(BJ)": {"bonds_to_the_centre": [{"ligand": "Cl", "count": 2, "distances_Å": {"Ti–Cl": 2.169}, "bond_order": 1.09, "relaxed_force_constant_N_per_m": 248, "ligand's_intrinsic_charge_e": -0.29}, {"ligand": "Cl", "count": 1, "distances_Å": {"Ti–Cl": 2.183}, "bond_order": 1.06, "relaxed_force_constant_N_per_m": 242, "ligand's_intrinsic_charge_e": -0.3}, {"ligand": "O2CH", "count": 1, "binds": "by 2 of its 2 possible donor atoms", "distances_Å": {"Ti–O": [2.014, 2.129]}, "sum_of_those_bonds'_orders": 0.87, "ligand's_intrinsic_charge_e": -0.42}], "angles_degrees": {"Cl–Ti–Cl": [103, 113], "Cl–Ti–O": [89, 92, 121, 152], "O–Ti–O": [63]}, "centre's_charge_e": {"intrinsic": 1.3, "Bader": 2.16}, "dipole_moment_D": 2.63, "highest_filled_level_eV": -9.21, "orbital_gap_eV": 5.52, "zero_point_energy_kJ_per_mol": 74.5, "entropy_at_298_K_J_per_mol_K": 403, "strongest_harmonic_infrared_bands_[cm⁻¹,km/mol]": [[461, 165], [483, 132], [512, 179], [1426, 144], [1611, 163]], "atoms_Å": "Ti 0.000 0.000 0.000; Cl 0.504 -1.927 -0.858; Cl -0.775 1.394 -1.469; Cl 1.958 0.841 0.475; O -0.518 0.157 1.940; C -1.672 -0.331 1.716; O -1.952 -0.653 0.545; H -2.383 -0.457 2.539"}}, {"species": "TiCl3", "name": "titanium trichloride", "formula": "Cl3Ti", "spin": "doublet", "⟨S²⟩_in_ωB97M-V": 0.753, "starts_relaxed": {"by the learned potential": 16, "by DFT, until clearly higher": 5}, "in_PBE0-D3(BJ)": {"bonds_to_the_centre": [{"ligand": "Cl", "count": 3, "distances_Å": {"Ti–Cl": 2.19}, "bond_order": 0.99, "relaxed_force_constant_N_per_m": 248, "ligand's_intrinsic_charge_e": -0.4}], "angles_degrees": {"Cl–Ti–Cl": [120]}, "centre's_charge_e": {"intrinsic": 1.18, "Bader": 1.81}, "centre's_intrinsic_spin_population": 1.08, "dipole_moment_D": 0.0, "highest_filled_level_eV": -7.67, "orbital_gap_eV": 4.49, "zero_point_energy_kJ_per_mol": 9.9, "entropy_at_298_K_J_per_mol_K": 333, "strongest_harmonic_infrared_bands_[cm⁻¹,km/mol]": [[503, 340]], "atoms_Å": "Ti 0.000 0.000 0.000; Cl 0.498 -2.129 0.122; Cl -1.982 0.623 -0.694; Cl 1.484 1.506 0.572"}}, {"species": "O2CH", "name": "the neutral radical of the formato ligand", "formula": "CHO2", "smiles": "[O]C=O", "spin": "doublet", "⟨S²⟩_in_ωB97M-V": 0.756}], "notes_on_the_results": {"doubts": ["ωB97M-V's reaction energy is 34 kJ/mol below CCSD(T)'s 420 (both electronic), so the main value is unsure.", "CCSD(T) is unsure for O2CH, whose T1 diagnostic is 0.050.", "The DFT code warned of O2CH in CCSD(T) (other roots, reference not lowest), so that method's value is less sure."]}, "run_times": ["search over shapes, conformers and spins, with the learned potential OrbMol-v2, 3 runs (4 to 8 atoms): 10 to 34 s each on 4 vCPUs (AMD EPYC).", "PBE0-D3(BJ) relaxations and vibrations, in the DFT code, 3 runs (4 to 8 atoms): 54 to 700 s each on 4 vCPUs (AMD EPYC).", "single points in four functionals, with PBE0's charges and bond orders, in the DFT code, 3 runs (4 to 8 atoms): 21 to 161 s each on 4 vCPUs (AMD EPYC).", "CCSD(T) in a triple-zeta basis, and MP2 in a quadruple-zeta one, in the DFT code (8 atoms): 74 s on 16 vCPUs (AMD EPYC).", "CCSD(T) in a triple-zeta basis, and MP2 in a quadruple-zeta one, in the DFT code (4 atoms): 104 s on 8 vCPUs (AMD EPYC).", "CCSD(T) in a triple-zeta basis, and MP2 in a quadruple-zeta one, in the DFT code, 2 runs (4 atoms): 28 to 47 s each on 4 vCPUs (AMD EPYC, Intel Xeon).", "PBE0-D3(BJ) single points of the two unrelaxed fragments, in the DFT code (4 atoms): 16 s on 4 vCPUs (AMD EPYC)."]}